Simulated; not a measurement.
{"what": "The least recoil energy that knocks Mo off a surface, as in sputtering and in the ion step of plasma atomic layer etching", "surface": "bare Mo(110), then modified (added H: 12 in the cell, or 14.3 per nm²)", "kick": "It's given to the Mo atom, along the outward normal.", "series": "Other records change the material, its ending, the modifier, its coverage, the kicked atoms or the angle.", "method": "Born–Oppenheimer molecular dynamics in plane-wave PAW DFT, with r²SCAN in VASP, a cutoff of 400 eV and no dipole correction. It has a shifted 2×2 mesh, Gaussian smearing of 0.2 eV, whose free energy it follows, and the PAW files H and Mo.", "search": "The kicked atoms are given one common velocity, and the rest start still, at 0 K. Velocity Verlet moves them on VASP's forces, with no thermostat and a time step that keeps each move under about 0.1 Å. As bonds stretch, the electrons are solved again from spin-polarised starts, and a lower state is taken. A trial near the threshold then goes back to about where that state became the lower. The energy that it still gains is added to the outward motion of the kicked atoms and their ligands. A trial ends once the leading atom has turned back, or has come clear, with whatever it carries, by 2.5 Å more than the covalent radii's sum and at least 4 Å, or by 0.8 Å less once it's over the whole slab and pulled by under 0.2 eV/Å. One that does neither in 1.6 ps or 700 steps, or that nears the slab's next image, counts as not leaving. One that is clear counts as leaving if it has energy to spare. That is its kinetic energy along the normal, less the binding that remains and the numerical drift of the total energy, of which a hot molecule, or one with atoms that weren't kicked, is charged only its rise's share. The binding comes from the slab and the fragment calculated apart, each neutral and as it stands. Kicks are tried until one that takes it off and one that doesn't lie within 6%. That assumes that a stronger kick never does less, which can fail where the atom runs into others or can take them with it. Where that seemed likely, a weaker kick was tried too.", "limits": "This is one site and one direction, and counts only the first flight. What leaves is taken to be neutral, and the electrons stay in their lowest state that was found. Their total spin is free to change, which a real flight may be too quick for, and would then cost more. There are no vibrations, which would spread the threshold, and no spin–orbit coupling, which would lower it for a heavy open-shell atom. It isn't the ion energy at which sputtering begins, since an ion passes on only part of its energy, and that has to be turned outwards.", "check_against_measurements": "Three thresholds in r²SCAN were checked against electron-beam damage. A threshold's largest part is the energy to free an atom, which was checked by 24 elements' cohesive energies, without zero-point or spin–orbit terms. In r²SCAN those are a mean of 0.36 eV (6%) off, and the differences between elements 0.51 eV (25%), of which 94% have the right sign. The three thresholds meet the marks that were set beforehand, but those differences miss theirs, of 20%, so a comparison between elemental solids is rough. Mo's own cohesive energy is 5.70 eV, 16.5% under the measured one (Kittel, 2005). Its bonds to other elements weren't checked.", "slab": "Mo₆₀H₁₂, over 84 Å². The slab was cut from the bulk crystal, with 5 atomic layers. The lowest 2 are held at the bulk's places. The modified layer is the lowest, in r²SCAN+rVV10 in our DFT code, of those that learned potentials proposed after 23,918 trial structures. A plasma leaves a layer that is less ordered, and often thicker. Its lattice is r²SCAN+rVV10's, from our DFT code. Its free atoms were relaxed in r²SCAN in VASP, to a largest force of 0.02 eV/Å.", "threshold_in_r²SCAN": {"eV": 8.36, "between_eV": [8.135, 8.582], "found": "as the middle of those two kicks, to within 2.7%", "the_Mo_leaves_just_above_it_as": "Mo", "ratio_to_the_frozen_removal_energy": 1.06}, "the_kicked_atoms": {"about": "In r²SCAN, before the kick. Bonds are judged by distance, up to 1.25 times the covalent radii's sum, but none is counted between a compound's cations, and only one for an H on a non-metal. Bader's charges scatter by about 0.1 e between like atoms.", "kicked_mass_Da": 96.0, "depth_of_the_Mo_under_the_highest_atom_Å": 1.08, "bonds_to_the_rest_Å": {"Mo–Mo": [2.68, 2.68, 2.72, 2.72, 2.72, 2.72, 3.08, 3.14, 3.14, 3.14], "Mo–H": [1.91, 2.01, 2.02]}, "in_the_way": "Going straight, a kicked Mo would pass 1.57 Å from H 39. They're 1.91 Å apart at rest, and their covalent radii sum to 1.85. So it probably has to squeeze past, and the threshold may not be a measure of its bonds alone.", "Bader_charges_e": {"the_kicked_Mo": 0.36, "mean_of_the_atoms_that_hold_it": {"H": -0.41, "Mo": 0.24}}}, "frozen_removal_energy": {"about": "The energy to take the kicked atoms far away with every atom frozen, theirs and the slab's, as single points on the r²SCAN structure. The slab and the free atoms are each neutral, and each the lowest that a few starting spins led to. The other methods start from r²SCAN's electronic states, and only rVV10 has long-range dispersion. Nothing relaxes, so it's more than a desorption energy.", "eV": {"r²SCAN": 7.87, "r²SCAN+rVV10": 8.27, "PBEsol": 9.55, "RPBE": 7.54}, "the_methods": "agree that it costs energy", "spread_eV": 2.01, "spread_%_of_r²SCAN's": 25.6, "moments_in_r²SCAN_μB": {"free Mo": 6, "the slab that is left": 0.01}}, "trials_in_r²SCAN": [{"kick_eV": 8.135, "outcome": "the Mo turned back", "after_fs": 494, "steps_calculated": 226, "highest_rise_Å": 4.37, "gained_by_changes_of_spin_state_eV": 0.03, "drift_of_the_total_energy_%_of_the_kick": 0.1}, {"kick_eV": 8.582, "outcome": "Mo leaves", "after_fs": 225, "steps_calculated": 105, "highest_rise_Å": 4.48, "kinetic_energy_along_the_normal_eV": 0.42, "binding_that_remains_eV": 0.15, "spare_eV": 0.26, "gained_by_changes_of_spin_state_eV": 0.01, "drift_of_the_total_energy_%_of_the_kick": 0.2}, {"kick_eV": 11.32, "outcome": "Mo leaves", "after_fs": 137, "steps_calculated": 64, "highest_rise_Å": 4.61, "kinetic_energy_along_the_normal_eV": 3.31, "binding_that_remains_eV": 0.14, "spare_eV": 3.15, "gained_by_changes_of_spin_state_eV": 0.04, "drift_of_the_total_energy_%_of_the_kick": 0.1}], "the_slowest_flight_that_left": {"about": "In r²SCAN, after the kick of 8.582 eV. The rise, the kinetic energy and the pull are along the normal, for the centre of mass of the kicked atoms with any ligands that hung on them, less any that have broken away. Their moment is that within the PAW spheres, which hold only part of it.", "columns": ["fs", "rise_Å", "kinetic_energy_eV", "the_cell's_potential_energy_eV", "pull_back_eV_per_Å", "moment_μB"], "rows": [[13.97, 0.56, 7.32, 1.09, 2.98, 0.0], [27.17, 1.05, 6.13, 2.33, 2.41, 2.08], [42.57, 1.56, 4.9, 3.48, 2.44, 2.77], [57.97, 2.01, 3.77, 4.52, 2.53, 3.41], [77.77, 2.51, 2.54, 5.71, 2.29, 3.88], [104.17, 3.03, 1.53, 6.82, 1.59, 4.27], [134.97, 3.51, 0.91, 7.42, 0.95, 4.43], [176.77, 4.0, 0.57, 7.65, 0.46, 4.51]], "hardest_pull_eV_per_Å": 3.05, "at_a_rise_of_Å": 0.48, "as_Mo_comes_clear": {"angle_from_the_normal_deg": 23, "kinetic_energy_of_its_sideways_motion_eV": 0.08, "kinetic_energy_of_the_slab_eV": 0.39, "largest_move_of_an_atom_of_the_slab_Å": 0.43}}, "least_energy_of_a_particle_that_could_give_the_kick": {"about": "By the kinematics of one elastic head-on collision, from the r²SCAN threshold. They hold only for one direct hit from behind the atom, as by an electron that has crossed a thin foil, and aren't thresholds for a plasma's ions.", "an_ion_eV": {"He": 54.4, "Ne": 14.6, "Ar": 10.1, "Kr": 8.4, "Xe": 8.57}, "an_electron_keV": 286.0}, "tests_of_the_method": {"The frozen removal energy in r²SCAN on a shifted 4×4 mesh": {"eV": 7.79, "difference_eV": -0.08, "difference_%": -1.0}}, "structure": {"about": "In Å, with atoms counted from 0.", "cell": [[10.428, 0.0, 0.0], [-3.792, 8.044, 0.0], [0.0, 0.0, 23.9]], "symbols": ["Mo", "Mo", "Mo", "Mo", "Mo", "Mo", "Mo", "Mo", "Mo", "Mo", "Mo", "Mo", "Mo", "Mo", "Mo", "Mo", "Mo", "Mo", "Mo", "Mo", "Mo", "Mo", "Mo", "Mo", "Mo", "Mo", "Mo", "Mo", "Mo", "Mo", "Mo", "Mo", "Mo", "Mo", "Mo", "Mo", "H", "H", "H", "H", "Mo", "Mo", "Mo", "Mo", "Mo", "Mo", "Mo", "Mo", "Mo", "Mo", "Mo", "Mo", "H", "H", "H", "H", "Mo", "Mo", "Mo", "Mo", "Mo", "Mo", "Mo", "Mo", "Mo", "Mo", "Mo", "Mo", "H", "H", "H", "H"], "positions": [[-0.474, 4.692, 2.0], [0.0, 7.373, 2.0], [1.422, 0.67, 2.0], [1.896, 3.352, 2.0], [2.37, 6.033, 2.0], [4.266, 2.011, 2.0], [4.74, 4.692, 2.0], [5.214, 7.373, 2.0], [6.636, 0.67, 2.0], [7.11, 3.352, 2.0], [-2.844, 6.033, 2.0], [-0.948, 2.011, 2.0], [0.948, 5.362, 4.223], [5.214, 0.0, 4.223], [2.844, 1.341, 4.223], [3.318, 4.022, 4.223], [3.792, 6.703, 4.223], [5.688, 2.681, 4.223], [6.162, 5.362, 4.223], [0.0, 0.0, 4.223], [8.058, 1.341, 4.223], [-1.896, 4.022, 4.223], [-1.422, 6.703, 4.223], [0.474, 2.681, 4.223], [2.37, 6.033, 6.45], [6.636, 0.67, 6.45], [4.266, 2.011, 6.45], [4.74, 4.692, 6.45], [3.786, 6.716, 8.683], [8.052, 1.354, 8.683], [5.682, 2.694, 8.683], [6.156, 5.375, 8.683], [5.185, 7.427, 10.855], [-0.976, 2.065, 10.855], [7.081, 3.405, 10.855], [-2.872, 6.086, 10.855], [4.046, 6.169, 11.936], [-3.537, 7.509, 11.936], [-4.011, 4.828, 11.936], [4.52, 8.85, 11.936], [7.11, 3.351, 6.45], [11.375, -2.011, 6.45], [9.006, -0.67, 6.45], [9.48, 2.011, 6.45], [8.526, 4.035, 8.683], [12.792, -1.328, 8.683], [10.422, 0.013, 8.683], [10.896, 2.694, 8.683], [9.925, 4.746, 10.855], [3.763, -0.617, 10.855], [11.821, 0.724, 10.855], [1.867, 3.405, 10.855], [8.786, 3.487, 11.936], [1.202, 4.828, 11.936], [0.728, 2.147, 11.936], [9.26, 6.169, 11.936], [8.058, 8.714, 6.45], [12.323, 3.351, 6.45], [9.954, 4.692, 6.45], [10.427, 7.373, 6.45], [9.474, 9.397, 8.682], [13.74, 4.035, 8.683], [11.37, 5.375, 8.683], [11.844, 8.057, 8.683], [10.873, 10.108, 10.855], [4.711, 4.746, 10.855], [12.769, 6.086, 10.855], [2.815, 8.768, 10.855], [9.734, 8.85, 11.936], [2.15, 10.191, 11.936], [1.676, 7.509, 11.936], [10.208, 11.531, 11.936]], "held_atoms": [0, 1, 2, 3, 4, 5, 6, 7, 8, 9, 10, 11, 12, 13, 14, 15, 16, 17, 18, 19, 20, 21, 22, 23], "kicked_atoms": [32], "direction_of_the_kick": [0, 0, 1], "moves_of_over_0.2_Å_by_the_end_of_the_trial_at_8.582_eV": {"Mo 32": [0.29, -0.6, 4.48], "H 36": [-0.15, 0.06, -0.13], "H 38": [-0.1, 0.19, -0.02], "H 39": [0.01, -0.05, -0.43]}}, "run_times": ["r²SCAN relaxation in VASP (72 atoms): 778 s on 32 vCPUs (AMD EPYC).", "single point in VASP (r²SCAN), 6 runs (71 to 72 atoms): 227 to 896 s each on 32 vCPUs (AMD EPYC, Intel Xeon).", "single points of a free atom or molecule in VASP, in several spin states (r²SCAN) (1 atoms): 260 s on 16 vCPUs (AMD EPYC).", "a leg of a r²SCAN trajectory in VASP, 16 runs (72 atoms): 1,219 to 5,317 s each on 32 vCPUs (AMD EPYC, Intel Xeon).", "single points in VASP (r²SCAN, r²SCAN+rVV10, PBEsol, RPBE), 2 runs (71 to 72 atoms): 256 to 638 s each on 32 vCPUs (Intel Xeon).", "single points of a free atom or molecule in VASP, in several spin states (r²SCAN, r²SCAN+rVV10, PBEsol, RPBE) (1 atoms): 277 s on 16 vCPUs (AMD EPYC).", "r²SCAN single point in VASP, with Bader's charges by critic2 (72 atoms): 162 s on 32 vCPUs (AMD EPYC)."]}